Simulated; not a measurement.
{"formula": "Co2FeGa", "space_group": "Fm-3m", "property": "vacancy", "of": {"defect": "Co vacancy", "charge": 0}, "method": {"name": "r²SCAN supercell, relaxed in a fixed cell", "program": "dft", "known_error": "In 25 pure metals the vacancy's energy was 0.3 eV from the measured one on average and up to 1.1 eV off; no alloy or metallic compound was checked, and of magnetic compounds only two oxides, whose O vacancies were 0.3 and 0.9 eV too high."}, "notes": ["It is in a ferromagnetic supercell of 64 atoms that repeats every 9.8 Å.", "In the compound the chemical potential of Co is at most its element's, and wherever it is lower, the vacancy costs less by as much.", "The remaining notes are on the crystal's structure and ground state.", "r²SCAN can give a metal moments that are too large, or that the real one lacks, and can choose the wrong order."], "structure": {"cell": {"a": 5.671}, "sites": [["Co", "8c", 0.25, 0.25, 0.25], ["Fe", "4a", 0, 0, 0], ["Ga", "4b", 0.5, 0.5, 0.5]], "relaxed_in": "r²SCAN", "starting_structure": "a measured one from the Crystallography Open Database"}, "values": {"formation_energy_with_its_atom_put_in_its_element_eV": 1.3, "the_same_with_no_atom_moved_eV": 1.43, "element_as": "ferromagnetic fcc Co (space group Fm-3m, lower in r²SCAN than its usual form)", "change_of_net_moment_muB": 0.2}, "ground_state": {"method": "r²SCAN", "program": "dft", "energy_above_hull_meV_per_atom": 0, "magnetic_order": "ferromagnetic"}, "notes_on_the_results": {"notes": ["Relaxing moves the nearest atoms: 4 Fe by under 0.01 Å on average; 4 Ga by 0.11 Å inwards on average; 6 Co by 0.02 Å outwards on average.", "A learned potential (PET-OMat) gave DFT its first guess, and found no other low minimum by pushing the atoms around this vacancy."]}, "run_times": {"this_property": ["The learned potential PET-OMat, relaxations of a supercell with a vacancy (63 atoms, 1 defect position): 24 s on 16 vCPUs (Intel Xeon).", "r²SCAN relaxation in a fixed cell, 2 runs (3×3×3 k-mesh, spin-polarised): 76 s (64 atoms, 4 steps) and 82 s (63 atoms, 5 steps) on 16 vCPUs (AMD EPYC).", "r²SCAN single point, 2 runs (4 atoms, spin-polarised): 5 s (432 k-points) and 10 s (3,456 k-points) on 4 vCPUs (AMD EPYC).", "r²SCAN single point, 2 runs (63 atoms, spin-polarised): 47 s (3×3×3 k-mesh) and 2.9 min (6×6×6 k-mesh) on 16 vCPUs (AMD EPYC).", "Together these used 1.8 vCPU-hours.", "Its runs, timed or not, include those on the perfect crystal, but not any shared ones behind its element's energy."]}}